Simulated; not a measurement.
{"formula": "Mg2CrRh5B2", "space_group": "P4/mbm", "property": "electric field gradients and quadrupole couplings", "method": {"name": "r²SCAN", "program": "dft", "known_error": "In our tests on 74 crystals, none a known magnet or with a U, 83 quadrupole couplings lay typically 10% from the measured ones, but small ones can be far off, and in four salts with nearly degenerate d orbitals Fe's Mössbauer splittings were mostly 1.6 to 3 times too large."}, "notes": ["The gradients are for atoms at rest. Vzz is the tensor's principal value of largest size. A coupling is the size of eQVzz/h, for the isotope's tabulated quadrupole moment Q (Stone, IAEA, INDC(NDS)-0833, 2021). A site's number counts its element's sites in the structure's order.", "The gradients are those of the magnetic state, whose order, uneven filling of the orbitals or slight distortion can give a site a gradient or an asymmetry that the structure's symmetry forbids. Where it makes a site's atoms differ, the largest is given. An NQR line leaves out the hyperfine field of that order, which would split it.", "The remaining notes are on the crystal's structure and ground state.", "r²SCAN can give a metal moments that are too large, or that the real one lacks, and can choose the wrong order."], "structure": {"cell": {"a": 9.399, "c": 2.897}, "sites": [["Mg", "4g", 0.1769, 0.6769, 0], ["Cr", "2a", 0, 0, 0], ["Rh", "2c", 0, 0.5, 0.5], ["Rh", "8j", 0.0711, 0.2176, 0.5], ["B", "4g", 0.3756, 0.8756, 0]], "relaxed_in": "r²SCAN", "starting_structure": "a calculated one from the Materials Cloud three-dimensional crystals database, as copied in the data set Massive Atomic Diversity"}, "values": {"sites": {"Mg": {"Vzz_1e21_V_per_m2": -0.33, "asymmetry": 0.32, "isotope": "25Mg", "quadrupole_coupling_size_MHz": 1.61, "highest_NQR_line_MHz": 0.474}, "Cr": {"Vzz_1e21_V_per_m2": -2.45, "asymmetry": 0.0, "isotope": "53Cr", "quadrupole_coupling_size_MHz": 8.9, "highest_NQR_line_MHz": 4.45}, "Rh1": {"Vzz_1e21_V_per_m2": -5.1, "asymmetry": 0.51}, "Rh2": {"Vzz_1e21_V_per_m2": null}, "B": {"Vzz_1e21_V_per_m2": 0.29, "asymmetry": 0.61, "Vzz_axis": "at right angles to c", "isotope": "11B", "quadrupole_coupling_size_MHz": 0.282, "highest_NQR_line_MHz": 0.149}}}, "ground_state": {"method": "r²SCAN", "program": "dft", "energy_above_hull_meV_per_atom": 0, "magnetic_order": "antiferromagnetic"}, "notes_on_the_results": {"notes": ["In 10²¹ V/m², Vzz comes out as −1.88 (asymmetry 0.69) at Rh2. That isn't given as a value, since it changes much with the k-points.", "By Löwdin's projections, B's p orbital along the axis of Vzz holds 0.88 electrons, and the two across it 0.87 each on average. These counts move charge from anions to cations, so they compare only between sites with like neighbours, and to about 0.03 electron. In our tests an imbalance of under 0.2 electron followed the gradient poorly.", "At Mg, Cr and Rh1, a coarser mesh of k-points may change the gradient by up to a quarter, or by 0.04 × 10²¹ V/m² where it is small."]}, "run_times": {"this_property": ["r²SCAN single point with electric field gradients, 2 runs (40 atoms, spin-polarised): 88 s (175 k-points) and 1.8 min (192 k-points) on 16 vCPUs (AMD EPYC).", "r²SCAN single point (40 atoms, 180 k-points, spin-polarised): 2.1 min on 16 vCPUs (AMD EPYC).", "Together these used 86 vCPU-minutes."]}}